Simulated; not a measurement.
{"formula": "Mg6FeVO8", "space_group": "Cmmm", "property": "refractive index and optical absorption", "method": {"name": "r²SCAN+U by independent particles, moved to HSE06's gap, without excitons, local fields, phonons or spin–orbit coupling", "program": "dft", "known_error": "We have no test on magnets, and in our tests on 54 other crystals with direct gaps over 1.2 eV, it missed the refractive index measured below the gap by 3% on average."}, "notes": ["In a magnet one shift for all transitions is crude, and those within an ion's own shell, which colour many such crystals, are missing.", "The onsets share the error of HSE06's gap. In our tests on 44 magnetic insulators of 3d metals, HSE06 missed the measured gap, mostly an edge of absorption, by 0.7 eV on average, and was usually too wide.", "The remaining notes are on the crystal's structure and ground state.", "In our tests on oxides, the gap in r²SCAN with a U missed measured ones by 0.5 eV on average, and was about as often too wide as too narrow.", "r²SCAN+U can choose the wrong magnetic order, or give one to a crystal that really has none.", "With a U, an order of the d orbitals can distort a crystal far more than it really does."], "caution": "The crystal's structure or ground state is in some doubt; see the notes after the results.", "structure": {"cell": {"a": 5.977, "b": 6.002, "c": 8.529}, "sites": [["Mg", "2a", 0, 0, 0], ["Mg", "2d", 0, 0, 0.5], ["Mg", "8m", 0.25, 0.25, 0.2504], ["Fe", "2b", 0.5, 0, 0], ["V", "2c", 0.5, 0, 0.5], ["O", "4e", 0.25, 0.25, 0], ["O", "4f", 0.25, 0.25, 0.5], ["O", "4k", 0, 0, 0.2495], ["O", "4l", 0, 0.5, 0.2507]], "relaxed_in": "r²SCAN+U (U = 2.5 eV on Fe and 1 eV on V)", "starting_structure": "a calculated one from the Materials Project"}, "values": {"refractive_index_at_long_wavelengths": 1.83, "electronic_permittivity": 3.35, "refractive_index_at_589_nm": 1.86, "refractive_index_at_589_nm_by_polarisation": {"along a": 1.87, "along b": 1.86, "along c": 1.85}, "birefringence_at_long_wavelengths": 0.018, "birefringence_at_589_nm": 0.02, "abbe_number": null, "onset_of_direct_absorption_at_1_per_μm_eV": 2.91, "onset_above_band_gap_eV": 0.36, "onset_of_direct_absorption_at_10_per_μm_eV": 5.12, "direct_absorption_at_589_nm_per_μm": 0, "efficiency_of_an_ideal_solar_cell_0.5_μm_thick_by_direct_absorption_percent": 2.5}, "ground_state": {"method": "r²SCAN+U", "program": "dft", "energy_above_hull_meV_per_atom": 64, "magnetic_order": "antiferromagnetic"}, "notes_on_the_results": {"notes": ["Every transition is moved up by 0.71 eV, which makes the least direct gap 2.73 eV, as in HSE06. The band gap in HSE06 is 2.55 eV, and without phonons nothing is absorbed between the two. The calculated cell, of 32 atoms, is nearly 16 copies of a smaller one, whose bands it folds together, so the least direct gap here may be an indirect gap of that smaller cell.", "The transition across r²SCAN+U's least direct gap is forbidden or nearly so: its Kane energy 2|p|²/m is under 0.01 eV. No transition at that point up to 3.0 eV higher has a mean Kane energy of 1 eV.", "The polarisations' onsets lie close together: their spread, from where one reaches 1 per μm to where all do, is 0.06 eV.", "Up to 10 eV, the mean ε₂, smoothed by 0.1 eV, has peaks of 0.24 at 3.0 eV, 1.8 at 5.2 eV, 1.7 at 6.3 eV and 2.2 at 7.5 eV.", "The mean index rises by 0.0290 from 656 to 486 nm, for an Abbe number of 29.8, which doesn't count, since the crystal absorbs at or near those wavelengths.", "Sunlight (AM1.5G) offers 5.6 mA/cm² above the band gap of 2.55 eV, of which a film 500 nm thick on a mirror, with no reflection at its front, absorbs 1.2 by direct transitions. With only the radiative loss of a perfect absorber with that gap, a film's efficiency would be 2.5%.", "The remaining notes are on the crystal's structure and ground state.", "The crystal's structure is within 0.1 Å of space group P4/mmm.", "The crystal's relaxation began in space group P4/mmm with 16 atoms in the primitive cell, and didn't keep that symmetry.", "Another structure of this formula, one from the Materials Project in space group P4/mmm too but with its atoms arranged differently, lies 6 meV per atom below the crystal.", "The lowest calculated mixture of competing phases rests on the fitted energy of Fe, with which that metal's compounds are usually off by 0.1 eV for each of its atoms, and seldom by over 0.3. Alloys and other metal-rich compounds of Fe are left out in r²SCAN+U, and one of them might lower the mixture."]}, "run_times": {"this_property": ["HSE06 single point with band energies (32 atoms, 24 k-points, bands at 5 k-points, spin-polarised): 44 s on 16 vCPUs (AMD EPYC).", "r²SCAN+U single point with independent-particle optics (32 atoms, 144 k-points, 72-point k-mesh for the optics, 233 bands, k·p interpolation between the k-points, spin-polarised): 2.6 min on 16 vCPUs (Intel Xeon).", "r²SCAN+U single point with independent-particle optics (32 atoms, 144 k-points, 1 k-point for the optics, 62 empty bands, spin-polarised): 53 s on 16 vCPUs (AMD EPYC).", "Together these used 68 vCPU-minutes."]}}